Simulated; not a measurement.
{"step": "SiH2I2* → SiHI2* + H*", "face": "tetragonal MoSi₂(110)", "about": "Part of a network of reactions for the thermal atomic layer deposition of MoSi2 on itself. The slab was cut from the crystal at rev-vdW-DF2's lattice (a = 3.215, c = 7.867 Å), and is 6.8 Å thick, with its lowest 50% of atoms held and Mo and Si outermost. In rev-vdW-DF2 its surface energy is 8% above that of the lowest face that was tried, (112), at chemical potentials midway between those of the film's equilibria with its two neighbouring solids. In rev-vdW-DF2's tests of this slab with Cl, CO and an adatom, a finer k-mesh than the energies' moved an energy of adsorption by up to 0.005 eV (0.2%), a wider cell (where the site was the same) by 0.007 eV (0.3%), and more held layers by 0.04 eV (2.1%), where the percentages are of those energies' mean size. The film is taken to be this form of the crystal, though it may grow in another, or be amorphous.", "method": "Plane-wave PAW DFT in our DFT code. rev-vdW-DF2 made the structures and vibrations, from starts that learned potentials proposed, and r²SCAN+rVV10, optB88-vdW and RPBE are single points on those structures. optB88-vdW is close kin to rev-vdW-DF2, so their agreement shows little, and RPBE has no dispersion, so it binds large fragments too weakly. A star marks what is adsorbed. Each fragment is alone in its cell on a clean face, where a film that grows is crowded and rough. Energies are electronic, with no zero-point energy unless they say so. The slab is Mo28Si56, with its lowest 42 atoms held, in a cell of 1.25 nm² by 22.5 Å, with a dipole correction. Its k-mesh is 2×2 shifted for structures and 3×3 for energies, which are extrapolated from a Gaussian smearing of 0.2 eV. Each energy had a search for lower electronic states. rev-vdW-DF2's also tested for a magnet, and the other methods have spin only where it found one. Wavenumbers are with the slab held still, so by the reduced mass the stretch of a bond to one of its atoms is too low, by up to about half where that atom is much the lighter. Reactants and products are each at their lowest found, and apart, from runs that aren't among those timed here. For a metal complex that any cycle doses, a whole silane, H2, O2, O3 and N2O, that is only among the forms in which it lands from the gas. Free molecules and solids were relaxed in rev-vdW-DF2 too, in cells and meshes of their own, and each method has one cutoff for them and the slab. Atoms count as bonded within 1.22 times the sum of their covalent radii plus 0.1 Å, and hollows of different stacking aren't told apart.", "search": "The learned potential PET-MAD began 18 scans and 40 guesses with the bonds half made, and refined the lowest, which it also tried at 24 other places. Another learned potential climbed from 32 copies of the lowest tops. DFT tried 2 of the lowest paths, and a lower one may exist. Moves between sites and conformers are taken to be faster than the step. One calculator jumped between all these structures, which is the likely cause of any warning on its trajectory's energy.", "known_errors": ["Against 15 barriers of small molecules on Ru, Rh, Ir and NiAl, derived from measurements (three are those of functionals that match molecular beams, one of them RPBE), the mean absolute error was 0.41 eV (46% of the mean size) in rev-vdW-DF2, 0.50 (55%) in r²SCAN+rVV10, 0.35 (39%) in optB88-vdW and 0.16 (18%) in RPBE. On average rev-vdW-DF2 put the 7 from the gas 0.56 eV (77%) too low, the 5 splittings on the surface 0.29 eV (31%) too low and the 3 recombinations 0.28 eV (22%) too high. In rev-vdW-DF2, 29 differences between them of over 0.2 eV (0.87 on average) were 58% off, and 86% had the right sign. So rev-vdW-DF2 missed our pass mark (0.2 eV and 25%, with differences under 50% off and 85% right in sign). RPBE met it. Trends between faces are barely tested. No measured case had a halogen, a precursor or a large ligand, or was on Mo or a silicide.", "A random 162 steps were searched again on PET-MAD alone, about three times as hard and from another seed. In rev-vdW-DF2 its top was over 0.1 eV lower (about 14% of a typical barrier) in 24, and that much higher in 11. Only 10 of the lower ones were converged saddles that lead to the products, and those were at most 0.5 eV lower.", "As a test of the program alone, VASP made r²SCAN+rVV10 single points on the same structures for 1099 steps of smaller fragments without spin. Its barriers differed from our DFT code's by a mean 0.004 eV (0.6% of their mean size), and by at most 0.03."], "outcome": "The top is a saddle that was converged on DFT's forces, with a negative curvature along its mode. DFT relaxations from its two sides gave the structures before and after it. Those could stop at 0.05 eV/Å, so either may be a shelf and no true minimum.", "top_above_the_reactants_eV": {"r²SCAN+rVV10": 0.6, "optB88-vdW": 0.48}, "top_above_the_free_molecule_eV": {"r²SCAN+rVV10": -2.16, "optB88-vdW": -2.22, "RPBE": -0.87, "signs": "agree"}, "reaction_energy_eV": {"rev-vdW-DF2": 0.0, "r²SCAN+rVV10": 0.02, "optB88-vdW": -0.05, "RPBE": 0.02, "range": "0.07 eV, of values near zero (0.07 eV without RPBE)", "signs": "too near zero to tell"}, "rates": {"about": "By transition-state theory, at kT/h over the highest in free energy of the top and the two sides, with no tunnelling, diffusion or count of equivalent paths. Where two fragments meet, a constant is per site, and is to be multiplied by both coverages. The adsorbate's atoms vibrate harmonically on a rigid slab, with imaginary modes and those under 50 cm⁻¹ raised to that, which understates the entropy of what is loosely bound.", "°C": [200, 300, 400], "forward": {"rev-vdW-DF2_zero_point_change_to_the_top_eV": -0.02, "rev-vdW-DF2_prefactor_over_the_top_at_300_°C_per_s": "5.6e+12", "log10_rate_constant_per_s": {"rev-vdW-DF2": [7.1, 8.1, 8.8], "r²SCAN+rVV10": [6.6, 7.7, 8.4], "optB88-vdW": [7.8, 8.7, 9.3], "RPBE": [7.0, 8.1, 8.8], "range": [1.2, 1.0, 0.9], "range_without_RPBE": [1.2, 1.0, 0.9]}}, "backward": {"rev-vdW-DF2_zero_point_change_to_the_top_eV": 0.02, "rev-vdW-DF2_prefactor_over_the_top_at_300_°C_per_s": "3.4e+12", "log10_rate_constant_per_s": {"rev-vdW-DF2": [6.5, 7.5, 8.3], "r²SCAN+rVV10": [6.2, 7.3, 8.1], "optB88-vdW": [6.7, 7.7, 8.5], "RPBE": [6.7, 7.7, 8.4], "range": [0.5, 0.4, 0.4], "range_without_RPBE": [0.5, 0.4, 0.4]}}, "from_the_gas": {"about": "Of an ideal gas that is trapped at every collision, and then either leaves or takes this step, on 15 sites a nm².", "collisions_per_site_and_s_at_10_Pa": [4800.0, 4400.0, 4000.0], "log10_chance_per_collision": {"rev-vdW-DF2": [0.0, 0.0, 0.0], "r²SCAN+rVV10": [0.0, 0.0, 0.0], "optB88-vdW": [0.0, 0.0, 0.0], "RPBE": [0.0, 0.0, 0.0], "range": [0.0, 0.0, 0.0], "range_without_RPBE": [0.0, 0.0, 0.0]}}}, "in_rev-vdW-DF2": {"apart": {"SiH2I2*": "I to 1 Mo (×2); Si to 1 Mo and 1 Si; H to 1 Mo", "H*": "H to 1 Mo", "SiHI2*": "I to 1 Mo (×2); Si to 1 Mo and 1 Si"}, "along_the_path": {"before": {"parting_Si2–H3_Å": 1.89, "bonded": "I to 1 Mo (×2); Si to 1 Mo and 1 Si; H to 1 Mo"}, "top": {"eV_against_the_top_on_the_structures_mesh": 0.0, "parting_Si2–H3_Å": 3.36, "bonded": "I to 1 Mo (×2); Si to 1 Mo and 1 Si; H to 1 Si"}, "after": {"eV_against_the_top_on_the_structures_mesh": -0.24, "parting_Si2–H3_Å": 3.84, "bonded": "I to 1 Mo (×2); Si to 1 Mo and 1 Si; H to 1 Si"}}, "at_the_top": {"bonds_to_the_slab_Å": {"I1–Mo(s)": [2.89], "Si2–Mo(s)": [2.48], "Si2–Si(s)": [2.82], "H3–Si(s)": [1.52], "I5–Mo(s)": [2.88]}, "own_bonds_Å": {"I1–Si2": 2.77, "Si2–H4": 1.51, "Si2–I5": 2.76}, "bader_charge_e": -1.02, "bader_charges_e": {"I1": -0.37, "Si2": 0.94, "H3": -0.6, "H4": -0.62, "I5": -0.37}, "work_function_eV": {"clean": 4.45, "with_it": 4.61}, "d_band_centre_of_the_bonded_atoms_when_clean_eV": -0.11, "largest_move_of_a_slab_atom_Å": 0.22, "wavenumbers_cm-1": "499i 37 53 66 90 101 102 160 196 267 564 601 614 1879 2032", "structure_Å": "I1 0.00 0.00 2.70; Si2 2.73 0.22 2.24; H3 4.75 2.82 1.57; H4 3.01 0.56 3.69; I5 2.95 -2.49 2.69; Mo(s) -0.78 -0.27 -0.07; Si(s) 1.72 -0.84 -0.17; Mo(s) 3.39 1.06 0.00; Si(s) 5.22 3.26 0.19; Mo(s) 2.63 -3.23 -0.07"}}, "doubts": ["Some of these results are doubtful; see the notes after them."], "notes_on_the_results": {"doubts": ["On PET-MAD the molecule broke as it landed in 20 of 112 tries, so it probably also has a faster way to split than this one."]}, "run_times": ["a search for a fragment's poses with the learned potential PET-MAD (89 atoms): 827 s on 16 vCPUs (Intel Xeon).", "a search for a step's saddles with the learned potential PET-MAD (89 atoms): 826 s on 16 vCPUs (Intel Xeon).", "rev-vdW-DF2 search for a saddle and its ends in our DFT code, with the learned potential PET-MAD choosing the steps (89 atoms): 1,528 s on 16 vCPUs (AMD EPYC).", "rev-vdW-DF2 relaxation of a slab in our DFT code (84 atoms): 23 s on 16 vCPUs (AMD EPYC).", "rev-vdW-DF2 single point on a slab in our DFT code, with a search for lower electronic states, 3 runs (84 to 89 atoms): 35 to 324 s each on 16 vCPUs (AMD EPYC, Intel Xeon).", "r²SCAN+rVV10 single point on a slab in our DFT code, with a search for lower electronic states, 2 runs (84 to 89 atoms): 203 to 251 s each on 16 vCPUs (Intel Xeon).", "optB88-vdW single point on a slab in our DFT code, with a search for lower electronic states, 2 runs (84 to 89 atoms): 63 to 73 s each on 16 vCPUs (Intel Xeon).", "RPBE single point on a slab in our DFT code, with a search for lower electronic states, 2 runs (84 to 89 atoms): 55 to 101 s each on 16 vCPUs (Intel Xeon).", "searches for saddles and their ends with a learned potential, and not DFT (89 atoms): 25 s on one shared H100.", "rev-vdW-DF2 force constants of an adsorbate by finite differences in our DFT code (89 atoms): 1,083 s on 16 vCPUs (Intel Xeon)."]}